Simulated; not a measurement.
{"series": "Ti(CH3CH(CH3)O)2* → Ti(CH3CH(CH3)O)(CH3C(CH3)O)* + H*, on the clean faces of conductors", "what_changes": "the face", "about": "These values are gathered from the members' own records, and the series may have further members that aren't given here. A pair of members is compared in the methods that have both. The methods disagree on it if two put it in opposite orders, each by more than any stated margin, and it's otherwise too close to tell if one is within that margin. Signs are counted likewise. A percentage is null where the mean size is within the margin. Agreement between methods doesn't show that they're right.", "quantities": [{"quantity": "the reaction's energy, in eV", "methods_and_checks": ["Plane-wave PAW DFT. rev-vdW-DF2 made the structures and vibrations, from starts that learned potentials proposed, and r²SCAN+rVV10, optB88-vdW and RPBE are single points on those structures. optB88-vdW is close kin to rev-vdW-DF2, so their agreement shows little, and RPBE has no dispersion, so it binds large fragments too weakly. A star marks what is adsorbed. Each fragment is alone in its cell on a clean face, where a film that grows is crowded and rough. Energies are electronic, with no zero-point energy unless they say so. Against 9 binding energies of H, O and small molecules on Ru, Rh and Ir, derived from measurements, the mean absolute error was 0.33 eV (29% of the mean size) in rev-vdW-DF2, 0.49 (43%) in r²SCAN+rVV10, 0.33 (29%) in optB88-vdW and 0.29 (25%) in RPBE. In rev-vdW-DF2, all of them were too strong. RPBE's error is mostly that of NH₃ and two alkanes, which it binds too weakly or not at all. In rev-vdW-DF2, 7 differences between them of over 0.2 eV (0.61 on average) were 25% off, and 100% had the right sign. So rev-vdW-DF2 missed our pass mark (0.2 eV and 25%, with differences under 50% off and 85% right in sign). Trends between faces are barely tested. No measured case had a halogen, a precursor or a large ligand, or was on Mo or a compound. In all 26 whole reactions that were checked against tabulated enthalpies (of metal halides, carbonyls and RuO₄), all four methods put the way from the gaseous precursor to the film too far uphill, by a mean 1.6 to 1.9 eV a molecule (47% to 57% of the mean size). Their spread doesn't show this error, and how it's shared among the steps is unknown."], "members": [{"member": "Al₃Ti(110)", "note": "Ti(CH3CH(CH3)O)2* has a moment in r²SCAN+rVV10 that differs from rev-vdW-DF2's by over 2 μB, so that energy may include the slab's own magnetism. Ti(CH3CH(CH3)O)(CH3C(CH3)O)* has a moment in r²SCAN+rVV10 that differs from rev-vdW-DF2's by over 2 μB, so that energy may include the slab's own magnetism. Ti(CH3CH(CH3)O)(CH3C(CH3)O)* had the program's warning on its electronic state: unconfirmed state.", "rev-vdW-DF2": 0.65, "r²SCAN+rVV10": 0.74, "optB88-vdW": 0.65, "RPBE": 0.9}, {"member": "C49-TiSi₂(021)", "note": "Ti(CH3CH(CH3)O)2* moves an atom of the slab by 1.24 Å, so it doesn't simply lie on the face as that was cut. Ti(CH3CH(CH3)O)(CH3C(CH3)O)* moves an atom of the slab by 1.0 Å, so it doesn't simply lie on the face as that was cut.", "rev-vdW-DF2": -0.28, "r²SCAN+rVV10": -0.45, "optB88-vdW": -0.19, "RPBE": -0.18}, {"member": "C54-TiSi₂(111)", "rev-vdW-DF2": 0.36, "r²SCAN+rVV10": 0.43, "optB88-vdW": 0.45, "RPBE": 0.46}, {"member": "C54-TiSi₂(131)", "rev-vdW-DF2": 0.41, "r²SCAN+rVV10": 0.45, "optB88-vdW": 0.43, "RPBE": 0.55}, {"member": "TiN(100)", "rev-vdW-DF2": 1.11, "r²SCAN+rVV10": 0.94, "optB88-vdW": 1.03, "RPBE": 1.38}, {"member": "Ti₅Si₃(0001)", "note": "Ti(CH3CH(CH3)O)2* has no spin in r²SCAN+rVV10, which would make the slab a stronger magnet. Its energy includes rev-vdW-DF2's change with spin less the clean slab's, of -0.02 eV. Ti(CH3CH(CH3)O)2* had the program's warning on its electronic state: unconfirmed state. Ti(CH3CH(CH3)O)(CH3C(CH3)O)* has no spin in r²SCAN+rVV10, which would make the slab a stronger magnet. Its energy includes rev-vdW-DF2's change with spin less the clean slab's, of -0.03 eV. Ti(CH3CH(CH3)O)(CH3C(CH3)O)* had the program's warning on its electronic state: unconfirmed state. H* has no spin in r²SCAN+rVV10, which would make the slab a stronger magnet. Its energy includes rev-vdW-DF2's change with spin less the clean slab's, of -0.03 eV. H* had the program's warning on its electronic state: changed order, unconfirmed state.", "rev-vdW-DF2": -1.14, "r²SCAN+rVV10": -1.26, "optB88-vdW": -1.04, "RPBE": -0.55}, {"member": "γ-TiAl(110)", "note": "Ti(CH3CH(CH3)O)2* has a moment, but r²SCAN+rVV10 would make the whole slab a magnet. So that method ran without spin, and its energy includes rev-vdW-DF2's change with spin, of -0.01 eV. Ti(CH3CH(CH3)O)2* has a moment in RPBE that differs from rev-vdW-DF2's by over 2 μB, so that energy may include the slab's own magnetism. Ti(CH3CH(CH3)O)(CH3C(CH3)O)* has a moment, but r²SCAN+rVV10 would make the whole slab a magnet. So that method ran without spin, and its energy includes rev-vdW-DF2's change with spin, of -0.00 eV. Ti(CH3CH(CH3)O)(CH3C(CH3)O)* has a moment in RPBE that differs from rev-vdW-DF2's by over 2 μB, so that energy may include the slab's own magnetism.", "rev-vdW-DF2": 0.24, "r²SCAN+rVV10": 0.23, "optB88-vdW": 0.3, "RPBE": 0.56}], "agreement": {"margin": 0.05, "all methods but RPBE": {"on_each_member's_sign": {"agree": 7, "disagree": 0}, "on_each_pair's_order": {"agree": 20, "disagree": 0, "too_close_to_tell": 1}}, "all methods": {"on_each_member's_sign": {"agree": 7, "disagree": 0}, "on_each_pair's_order": {"agree": 18, "disagree": 1, "too_close_to_tell": 2}}, "r²SCAN+rVV10 against rev-vdW-DF2": {"on_each_member's_sign": {"agree": 7, "disagree": 0}, "on_each_pair's_order": {"agree": 20, "disagree": 0, "too_close_to_tell": 1}, "mean_difference": -0.0386, "mean_absolute_difference_as_percent_of_the_mean_size": 16.0, "mean_absolute_difference_in_changes_between_members_as_percent_of_their_mean_size": 16.2}, "optB88-vdW against rev-vdW-DF2": {"on_each_member's_sign": {"agree": 7, "disagree": 0}, "on_each_pair's_order": {"agree": 20, "disagree": 0, "too_close_to_tell": 1}, "mean_difference": 0.04, "mean_absolute_difference_as_percent_of_the_mean_size": 10.5, "mean_absolute_difference_in_changes_between_members_as_percent_of_their_mean_size": 9.0}, "RPBE against rev-vdW-DF2": {"on_each_member's_sign": {"agree": 7, "disagree": 0}, "on_each_pair's_order": {"agree": 18, "disagree": 1, "too_close_to_tell": 2}, "mean_difference": 0.253, "mean_absolute_difference_as_percent_of_the_mean_size": 42.2, "mean_absolute_difference_in_changes_between_members_as_percent_of_their_mean_size": 23.2}}}, {"quantity": "the barrier, as the rise from the reactants to the highest of them, the top and the products, in eV", "methods_and_checks": ["Plane-wave PAW DFT. rev-vdW-DF2 made the structures and vibrations, from starts that learned potentials proposed, and r²SCAN+rVV10, optB88-vdW and RPBE are single points on those structures. optB88-vdW is close kin to rev-vdW-DF2, so their agreement shows little, and RPBE has no dispersion, so it binds large fragments too weakly. A star marks what is adsorbed. Each fragment is alone in its cell on a clean face, where a film that grows is crowded and rough. Energies are electronic, with no zero-point energy unless they say so. Against 15 barriers of small molecules on Ru, Rh, Ir and NiAl, derived from measurements (three are those of functionals that match molecular beams, one of them RPBE), the mean absolute error was 0.41 eV (46% of the mean size) in rev-vdW-DF2, 0.50 (55%) in r²SCAN+rVV10, 0.35 (39%) in optB88-vdW and 0.16 (18%) in RPBE. On average rev-vdW-DF2 put the 7 from the gas 0.56 eV (77%) too low, the 5 splittings on the surface 0.29 eV (31%) too low and the 3 recombinations 0.28 eV (22%) too high. In rev-vdW-DF2, 29 differences between them of over 0.2 eV (0.87 on average) were 58% off, and 86% had the right sign. So rev-vdW-DF2 missed our pass mark (0.2 eV and 25%, with differences under 50% off and 85% right in sign). RPBE met it. Trends between faces are barely tested. No measured case had a halogen, a precursor or a large ligand, or was on Mo or a silicide. In all 26 whole reactions that were checked against tabulated enthalpies (of metal halides, carbonyls and RuO₄), all four methods put the way from the gaseous precursor to the film too far uphill, by a mean 1.6 to 1.9 eV a molecule (47% to 57% of the mean size). Their spread doesn't show this error, and how it's shared among the steps is unknown."], "members": [{"member": "Al₃Ti(110)", "note": "Ti(CH3CH(CH3)O)2* has a moment in r²SCAN+rVV10 that differs from rev-vdW-DF2's by over 2 μB, so that energy may include the slab's own magnetism. Ti(CH3CH(CH3)O)(CH3C(CH3)O)* has a moment in r²SCAN+rVV10 that differs from rev-vdW-DF2's by over 2 μB, so that energy may include the slab's own magnetism. Ti(CH3CH(CH3)O)(CH3C(CH3)O)* had the program's warning on its electronic state: unconfirmed state. ", "rev-vdW-DF2": 0.89, "r²SCAN+rVV10": 1.04, "optB88-vdW": 0.94, "RPBE": 1.07}, {"member": "C49-TiSi₂(021)", "note": "The saddle's mode hardly changes the reacting C–H distance, so it's mainly another motion, such as a turn, a slide or an approach to the slab. Ti(CH3CH(CH3)O)2* moves an atom of the slab by 1.24 Å, so it doesn't simply lie on the face as that was cut. Ti(CH3CH(CH3)O)(CH3C(CH3)O)* moves an atom of the slab by 1.0 Å, so it doesn't simply lie on the face as that was cut. ", "rev-vdW-DF2": 1.15, "r²SCAN+rVV10": 1.22, "optB88-vdW": 1.26, "RPBE": 1.41}, {"member": "C54-TiSi₂(111)", "rev-vdW-DF2": 1.18, "r²SCAN+rVV10": 1.24, "optB88-vdW": 1.29, "RPBE": 1.31}, {"member": "C54-TiSi₂(131)", "rev-vdW-DF2": 0.91, "r²SCAN+rVV10": 0.96, "optB88-vdW": 0.99, "RPBE": 1.11}, {"member": "TiN(100)", "rev-vdW-DF2": 1.11, "r²SCAN+rVV10": 0.94, "optB88-vdW": 1.03, "RPBE": 1.38}, {"member": "Ti₅Si₃(0001)", "note": "Ti(CH3CH(CH3)O)2* has no spin in r²SCAN+rVV10, which would make the slab a stronger magnet. Its energy includes rev-vdW-DF2's change with spin less the clean slab's, of -0.02 eV. Ti(CH3CH(CH3)O)2* had the program's warning on its electronic state: unconfirmed state. Ti(CH3CH(CH3)O)(CH3C(CH3)O)* has no spin in r²SCAN+rVV10, which would make the slab a stronger magnet. Its energy includes rev-vdW-DF2's change with spin less the clean slab's, of -0.03 eV. Ti(CH3CH(CH3)O)(CH3C(CH3)O)* had the program's warning on its electronic state: unconfirmed state. H* has no spin in r²SCAN+rVV10, which would make the slab a stronger magnet. Its energy includes rev-vdW-DF2's change with spin less the clean slab's, of -0.03 eV. H* had the program's warning on its electronic state: changed order, unconfirmed state. The top has no spin in r²SCAN+rVV10, which would make the slab a stronger magnet. Its energy includes rev-vdW-DF2's change with spin less the clean slab's, of -0.02 eV. The top had the program's warning on its electronic state: unconfirmed state.", "rev-vdW-DF2": 0.33, "r²SCAN+rVV10": 0.35, "optB88-vdW": 0.39, "RPBE": 0.63}, {"member": "γ-TiAl(110)", "note": "Ti(CH3CH(CH3)O)2* has a moment, but r²SCAN+rVV10 would make the whole slab a magnet. So that method ran without spin, and its energy includes rev-vdW-DF2's change with spin, of -0.01 eV. Ti(CH3CH(CH3)O)2* has a moment in RPBE that differs from rev-vdW-DF2's by over 2 μB, so that energy may include the slab's own magnetism. Ti(CH3CH(CH3)O)(CH3C(CH3)O)* has a moment, but r²SCAN+rVV10 would make the whole slab a magnet. So that method ran without spin, and its energy includes rev-vdW-DF2's change with spin, of -0.00 eV. Ti(CH3CH(CH3)O)(CH3C(CH3)O)* has a moment in RPBE that differs from rev-vdW-DF2's by over 2 μB, so that energy may include the slab's own magnetism. ", "rev-vdW-DF2": 0.89, "r²SCAN+rVV10": 0.91, "optB88-vdW": 0.94, "RPBE": 1.06}], "agreement": {"margin": 0.05, "all methods but RPBE": {"on_each_member's_sign": {"agree": 7, "disagree": 0}, "on_each_pair's_order": {"agree": 13, "disagree": 1, "too_close_to_tell": 7}}, "all methods": {"on_each_member's_sign": {"agree": 7, "disagree": 0}, "on_each_pair's_order": {"agree": 12, "disagree": 2, "too_close_to_tell": 7}}, "r²SCAN+rVV10 against rev-vdW-DF2": {"on_each_member's_sign": {"agree": 7, "disagree": 0}, "on_each_pair's_order": {"agree": 13, "disagree": 1, "too_close_to_tell": 7}, "mean_difference": 0.0286, "mean_absolute_difference_as_percent_of_the_mean_size": 8.4, "mean_absolute_difference_in_changes_between_members_as_percent_of_their_mean_size": 33.4}, "optB88-vdW against rev-vdW-DF2": {"on_each_member's_sign": {"agree": 7, "disagree": 0}, "on_each_pair's_order": {"agree": 15, "disagree": 0, "too_close_to_tell": 6}, "mean_difference": 0.0543, "mean_absolute_difference_as_percent_of_the_mean_size": 8.4, "mean_absolute_difference_in_changes_between_members_as_percent_of_their_mean_size": 21.9}, "RPBE against rev-vdW-DF2": {"on_each_member's_sign": {"agree": 7, "disagree": 0}, "on_each_pair's_order": {"agree": 15, "disagree": 1, "too_close_to_tell": 5}, "mean_difference": 0.216, "mean_absolute_difference_as_percent_of_the_mean_size": 23.4, "mean_absolute_difference_in_changes_between_members_as_percent_of_their_mean_size": 24.0}}}]}